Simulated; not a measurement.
{"what": "The passage of one Al atom through hexagonal bilayer SiO₂ with no defect.", "series": ["Metals through hexagonal bilayer SiO₂ with no defect (the metal changes)", "Al through openings in hexagonal bilayer SiO₂ (the opening changes)", "Al through sheets with no defect (the sheet changes)"], "method": "Plane-wave PAW DFT in our DFT code, with a smooth cutoff about 540 eV, Gaussian smearing of 0.01 eV, a dipole correction and a search for lower electronic states at each minimum and top. Structures, and every value that names no other method, are from r²SCAN+rVV10 on Γ alone, at its own lattice constant. The values of HSE06+rVV10, rev-vdW-DF2, RPBE are single points at those structures, and not their own minima or saddles. HSE06's rVV10 has our DFT code's own fitted damping. RPBE has no dispersion. The periodic cell is neutral, with one guest, and the sheet free-standing, with no substrate, metal film or field. Energies are static, with no zero-point or thermal terms, and with collinear spin and no spin–orbit coupling.", "search": "The learned potential PET-MAD-S 1.6 proposed the structures: it dropped the atom on up to ten spots of each face (or of one, where they're alike) and put it at 16 random places in the sheet, all within 3.2 Å of the cell's middle, and relaxed 4 ways through, of which 1 had its minima relaxed in DFT. The minima and tops given here were then relaxed in r²SCAN+rVV10, with every atom free and the cell fixed, the tops by a climbing elastic band. The atom was also dropped on any of the usual sites that those lacked in r²SCAN+rVV10 itself. The path is the lowest over all those hops, which may be joined through copies by symmetry. Hops that looked far lower than the highest weren't climbed. No path was tried on which the atom stays behind in place of one of the sheet's, so a lower route may exist.", "lab_check": "The barriers are unchecked, as we found no measured one for a metal's passage through a known opening. Against related measurements, mostly on supported sheets or bulk crystals, r²SCAN+rVV10 missed two of our marks. Taking a top under the free atom's energy plus 0.3 eV as passable, it gave 4 of 5 reported outcomes (3 of them inferred with DFT's help), but not the only one that was blocked, Au at bilayer silica. For K on graphene it gave a binding 46% (0.46 eV) stronger, and a height just over 7% lower, than those on graphite, against marks of 25% and 7%. It met our marks on 6 bond lengths in graphene's holes (1.2% off on average; 4 are EXAFS fits of N-doped carbon powders) and on adatoms' sites and magnetism (5 of 6 right, but not Co's site).", "known_errors": "The search can miss a lower path or minimum. A second one, with other random starts and twice the effort, moved 5 of 58 random cases' barriers by over 0.1 eV: one down by 0.4 eV (53%), and four up by 8 to 14%. Another learned potential led DFT to a barrier over 0.1 eV lower in 2 of 27 (by 4 to 5%), and to such a deeper minimum in 1 of 28 (by 7% of its binding). Cells about twice as large moved 10 barriers by 0.05 eV on average (1.5% of their mean, but 45% of the smallest), and their binding energies by up to 7%, though the cases that depend most on the k-mesh weren't among them. In 4 cases VASP, on the same structures, differed by up to 0.02 eV in the barrier (at most 8%) and up to 0.13 eV in the binding energy (29% of that one).", "definitions": "A minimum counts if the guest has pulled none of the sheet's atoms from its place, or else only where no other was found. A landing is the lowest such one that an atom dropped from that side relaxed into, which can lie within the sheet, or at which the proposed paths stopped at over 2.6 Å from the middle on that side, if the way from there has the same top. A barrier is the path's top over that landing, so it leaves out the energy to get away again afterwards. The binding energy is the free atom's and the empty sheet's, less that of the deepest minimum that counts, which needn't lie on the path. A height is over the sheet's middle plane, as that lies about the atom. The solid metal is fcc Al.", "empty_sheet": {"cell": "Si28O56", "unstrained_lattice_constant_A": 5.262, "faces_are_alike": true, "widest_straight_channel_radius_to_the_nuclei_A": 2.62, "cell_moment_muB": {"r²SCAN+rVV10": 0.0, "HSE06+rVV10": 0.0, "rev-vdW-DF2": 0.0, "RPBE": 0.0}, "highest_filled_and_lowest_empty_level_from_the_upper_vacuum_eV": {"r²SCAN+rVV10": [-8.43, -2.34], "HSE06+rVV10": [-9.31, -2.25]}}, "free_atom_moment_muB": {"r²SCAN+rVV10": 1.0, "HSE06+rVV10": 1.0, "rev-vdW-DF2": 1.0, "RPBE": 1.0}, "energies": {"barrier_from_above_eV": {"r²SCAN+rVV10": 0.97, "HSE06+rVV10": 0.94, "rev-vdW-DF2": 1.04, "RPBE": 1.55}, "binding_energy_eV": {"r²SCAN+rVV10": 0.18, "HSE06+rVV10": 0.19, "rev-vdW-DF2": 0.19, "RPBE": -0.1}, "top_over_the_free_atom_eV": {"r²SCAN+rVV10": 0.79, "HSE06+rVV10": 0.75, "rev-vdW-DF2": 0.85, "RPBE": 1.65}, "deepest_minimum_over_the_solid_metal_eV": {"r²SCAN+rVV10": 3.55}, "top_over_the_solid_metal_eV": {"r²SCAN+rVV10": 4.52}}, "agreement": {"barrier_from_above": "The 4 functionals span 0.61 eV (63% of r²SCAN+rVV10's value), and agree on the sign.", "binding_energy": "The 4 functionals span 0.29 eV (161% of r²SCAN+rVV10's value), and differ in sign.", "top_over_the_free_atom": "The 4 functionals span 0.90 eV (114% of r²SCAN+rVV10's value), and agree on the sign."}, "rates": {"about": "log₁₀ of the passages a second of an atom at the upper landing, by Arrhenius's law with an assumed, and not calculated, attempt frequency of 10¹³ per second. It leaves out getting away on the far side, and the atom's leaving by easier ways.", "at_100_C": {"r²SCAN+rVV10": -0.1, "HSE06+rVV10": 0.3, "rev-vdW-DF2": -1.0, "RPBE": -7.9, "spread_in_decades": 8.2}, "at_400_C": {"r²SCAN+rVV10": 5.7, "HSE06+rVV10": 6.0, "rev-vdW-DF2": 5.2, "RPBE": 1.4, "spread_in_decades": 4.6}}, "landing_from_above": {"height_A": 4.76, "nearest_neighbours_A": {"O": [3.2, 3.22], "Si": [3.8]}, "guest_hirshfeld_moment_muB": 0.87, "guest_bader_charge_e": 0.07, "largest_move_of_a_sheet_atom_A": 0.02, "cell_moment_muB": {"r²SCAN+rVV10": 1.0, "HSE06+rVV10": 1.0, "rev-vdW-DF2": 1.0, "RPBE": 1.0}, "highest_filled_and_lowest_empty_level_from_the_upper_vacuum_eV": {"r²SCAN+rVV10": [-3.25, -2.51], "HSE06+rVV10": [-3.4, -2.38]}}, "top_of_the_path": {"height_A": 1.3, "nearest_neighbours_A": {"O": [2.7, 2.73, 2.75, 2.84, 2.85], "Si": [3.05, 3.06, 3.09, 3.1, 3.13, 3.14]}, "guest_hirshfeld_moment_muB": 0.62, "guest_bader_charge_e": 0.21, "largest_move_of_a_sheet_atom_A": 0.12, "cell_moment_muB": {"r²SCAN+rVV10": 1.0, "HSE06+rVV10": 1.0, "rev-vdW-DF2": 1.0, "RPBE": 1.0}, "highest_filled_and_lowest_empty_level_from_the_upper_vacuum_eV": {"r²SCAN+rVV10": [-3.16, -2.19], "HSE06+rVV10": [-3.42, -2.1]}, "energy_of_bending_the_sheet_alone_eV": 0.18}, "path": {"about": "From above to below, in r²SCAN+rVV10. Energies count from the landing from above, and the images' include the smearing's entropy.", "steps": [{"minimum_eV": 0.0, "height_A": 4.76, "nearest_neighbours_A": {"O": [3.2, 3.22], "Si": [3.8]}}, {"hop": "climbed", "top_eV": 0.97, "images_height_A": [4.76, 4.77, 4.62, 3.3, 2.62, 2.05, 1.3, 0.64, -0.0], "images_eV": [0.0, 0.0, 0.0, 0.1, 0.34, 0.67, 0.97, 0.66, 0.3], "images_cell_moment_muB": [1.0, 1.0, 1.0, 1.0, 1.0, 1.0, 1.0, 1.0, 1.0]}, {"minimum_eV": 0.3, "height_A": -0.0, "nearest_neighbours_A": {"O": [2.99, 3.0, 3.01, 3.01, 3.01, 3.02], "Si": [3.43, 3.43, 3.44, 3.44, 3.44, 3.44]}}, {"hop": "climbed", "top_eV": 0.97, "images_height_A": [-0.0, -0.66, -1.29, -2.05, -2.82, -3.55, -4.16, -4.76, -4.76], "images_eV": [0.3, 0.67, 0.97, 0.67, 0.24, 0.09, 0.06, 0.0, 0.0], "images_cell_moment_muB": [1.0, 1.0, 1.0, 1.0, 1.0, 1.0, 1.0, 1.0, 1.0]}, {"minimum_eV": 0.0, "height_A": -4.76, "nearest_neighbours_A": {"O": [3.2, 3.22], "Si": [3.8]}}]}, "structures": {"about": "Cartesian positions in Å, from r²SCAN+rVV10, of the guest and of 24 of the sheet's atoms about its way.", "cell": [[13.155, 4.557, 0.0], [-10.524, 9.114, 0.0], [0.0, 0.0, 18.0]], "empty": ["Si 2.63 1.52 1.61", "O 2.63 1.52 0.00", "Si 2.63 1.52 -1.61", "O 1.32 2.29 2.15", "O 1.31 2.26 -2.15", "O 2.62 0.00 2.15", "O 2.65 0.00 -2.15", "O -1.31 2.27 2.15", "O -1.32 2.29 -2.15", "Si -2.63 -1.52 1.61", "O -2.63 -1.52 0.00", "Si -2.63 -1.52 -1.61", "Si 0.00 -3.04 1.61", "O 0.00 -3.04 0.00", "Si 0.00 -3.04 -1.61", "O -1.31 -2.27 2.15", "O -1.32 -2.29 -2.15", "O -2.64 0.00 2.15", "O -2.62 0.00 -2.15", "Si 2.63 -1.52 1.61", "O 2.63 -1.52 0.00", "Si 2.63 -1.52 -1.61", "O 1.32 -2.29 2.15", "O 1.31 -2.26 -2.15"], "landing_from_above": ["Al -0.01 -0.91 4.76", "Si 2.63 1.52 1.61", "O 2.64 1.51 0.00", "Si 2.63 1.52 -1.61", "O 1.33 2.30 2.15", "O 1.31 2.26 -2.14", "O 2.63 0.00 2.15", "O 2.65 0.00 -2.15", "O -1.31 2.27 2.14", "O -1.32 2.29 -2.14", "Si -2.63 -1.52 1.61", "O -2.62 -1.53 0.00", "Si -2.63 -1.52 -1.62", "Si 0.00 -3.04 1.61", "O 0.00 -3.03 0.00", "Si 0.00 -3.04 -1.62", "O -1.30 -2.25 2.15", "O -1.32 -2.29 -2.15", "O -2.66 0.00 2.15", "O -2.62 0.00 -2.15", "Si 2.64 -1.52 1.61", "O 2.63 -1.52 0.00", "Si 2.63 -1.52 -1.62", "O 1.31 -2.27 2.15", "O 1.31 -2.27 -2.15"], "top_of_the_path": ["Al 0.02 -0.04 1.29", "Si 2.66 1.56 1.60", "O 2.70 1.58 0.00", "Si 2.64 1.53 -1.61", "O 1.34 2.34 2.13", "O 1.32 2.29 -2.13", "O 2.65 0.01 2.10", "O 2.64 0.00 -2.13", "O -1.36 2.35 2.14", "O -1.32 2.28 -2.13", "Si -2.67 -1.54 1.60", "O -2.71 -1.56 0.00", "Si -2.63 -1.53 -1.61", "Si 0.01 -3.08 1.59", "O 0.01 -3.16 -0.01", "Si 0.01 -3.05 -1.62", "O -1.31 -2.29 2.10", "O -1.32 -2.29 -2.13", "O -2.69 -0.01 2.13", "O -2.64 0.00 -2.13", "Si 2.68 -1.53 1.59", "O 2.74 -1.57 -0.01", "Si 2.64 -1.52 -1.62", "O 1.32 -2.27 2.09", "O 1.33 -2.30 -2.14"]}, "run_times": ["relaxation with r²SCAN+rVV10 in our DFT code (12 atoms): 12 s on 8 vCPUs (AMD EPYC).", "starting structures, relaxed by the learned potential PET-MAD-S 1.6 (84 atoms): 62 s on 4 vCPUs (AMD EPYC).", "r²SCAN+rVV10 relaxations in our DFT code, with searches for lower electronic states, 8 runs (84 to 85 atoms): 29 to 375 s each on 16 vCPUs (AMD EPYC).", "a search for resting places and paths, by the learned potential PET-MAD-S 1.6 (85 atoms): 392 s on 8 vCPUs (AMD EPYC).", "r²SCAN+rVV10 climbing elastic band in our DFT code, with a search for lower electronic states at its top, 2 runs (85 atoms): 786 to 822 s each on 16 vCPUs (AMD EPYC).", "single points in our DFT code, with searches for lower electronic states, by r²SCAN+rVV10, rev-vdW-DF2, RPBE, 4 runs (1 to 85 atoms): 60 to 330 s each on 16 vCPUs (AMD EPYC).", "HSE06+rVV10 single point in our DFT code, started from r²SCAN+rVV10's, with searches for lower electronic states, 2 runs (85 atoms): 443 to 592 s each on 16 vCPUs (AMD EPYC).", "single points in our DFT code, with searches for lower electronic states, by r²SCAN+rVV10 (84 atoms): 30 s on 16 vCPUs (AMD EPYC).", "HSE06+rVV10 single point in our DFT code, started from r²SCAN+rVV10's, with searches for lower electronic states, 2 runs (1 to 84 atoms): 18 to 39 s each on one H200.", "r²SCAN+rVV10 relaxation of the solid metal in our DFT code (1 atoms): 16 s on 8 vCPUs (AMD EPYC)."]}